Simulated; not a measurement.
{"formula": "ZnSe", "space_group": "P6_3mc", "property": "infrared spectrum", "method": {"name": "r²SCAN, from the harmonic vibrations at Γ and the Born charges", "program": "dft", "known_error": "In our tests of r²SCAN on 200 measured infrared and Raman lines of 41 crystals, half of the frequencies were within 1.6% and nine in ten within 7%, soft ones worst, but no intensity was compared with a measurement."}, "notes": ["By symmetry, the optical modes are 4E2, seen in Raman spectra alone; 3A1 + 3E1, seen in both Raman and infrared spectra; and 4B1, seen in neither.", "Only a few kinds of bond are examined in naming a mode's motion, so it may also stretch others.", "The lines are at their harmonic, transverse frequencies. Stability away from Γ wasn't calculated. Intensities are areas, averaged over directions and for a mole of the formula as it's written. A relative one has the largest as 100, and is null where symmetry forbids the line. Brackets give the direction of the field that is absorbed. Only the main shares of the kinetic energy are given.", "The remaining notes are on the crystal's structure and ground state.", "A crystal with this formula and space group has been made, but this one began from another, predicted structure, and needn't have the same arrangement of atoms.", "The gap in r²SCAN is typically 20 to 30% too narrow, by our tests."], "values": {"infrared_active_lines": 6, "strongest_line_cm-1": 205, "its_intensity_km_per_mol": 176, "total_intensity_km_per_mol": 340, "highest_polar_longitudinal_frequency_cm-1": 249, "lines": [{"frequency_cm-1": 44, "symmetry": "E2", "relative_intensity": null, "raman_active": true, "kinetic_energy": "Se 51%, Zn 49%"}, {"frequency_cm-1": 45, "symmetry": "E2", "relative_intensity": null, "raman_active": true, "kinetic_energy": "Se 51%, Zn 49%"}, {"frequency_cm-1": 55, "symmetry": "E1 (⊥ c)", "relative_intensity": 0, "raman_active": true, "kinetic_energy": "Zn 52%, Se 48%"}, {"frequency_cm-1": 113, "symmetry": "B1", "relative_intensity": null, "raman_active": false, "kinetic_energy": "Se 51%, Zn 49%"}, {"frequency_cm-1": 115, "symmetry": "B1", "relative_intensity": null, "raman_active": false, "kinetic_energy": "Se 51%, Zn 49%"}, {"frequency_cm-1": 173, "symmetry": "A1 (∥ c)", "relative_intensity": 0, "raman_active": true, "kinetic_energy": "Zn 65%, Se 35%"}, {"frequency_cm-1": 202, "symmetry": "E2", "relative_intensity": null, "raman_active": true, "kinetic_energy": "Zn 51%, Se 49%", "motion": "stretches Zn–Se"}, {"frequency_cm-1": 203, "symmetry": "A1 (∥ c)", "relative_intensity": 66, "raman_active": true, "kinetic_energy": "Zn 54%, Se 46%", "motion": "stretches Zn–Se"}, {"frequency_cm-1": 204, "symmetry": "E1 (⊥ c)", "relative_intensity": 26, "raman_active": true, "kinetic_energy": "Se 50%, Zn 50%", "motion": "stretches Zn–Se"}, {"frequency_cm-1": 205, "symmetry": "E1 (⊥ c)", "relative_intensity": 100, "raman_active": true, "kinetic_energy": "Zn 53%, Se 47%", "motion": "stretches Zn–Se"}, {"frequency_cm-1": 205, "symmetry": "E2", "relative_intensity": null, "raman_active": true, "kinetic_energy": "Zn 51%, Se 49%", "motion": "stretches Zn–Se"}, {"frequency_cm-1": 213, "symmetry": "A1 (∥ c)", "relative_intensity": 1, "raman_active": true, "kinetic_energy": "Se 64%, Zn 36%", "motion": "stretches Zn–Se"}, {"frequency_cm-1": 236, "symmetry": "B1", "relative_intensity": null, "raman_active": false, "kinetic_energy": "Zn 51%, Se 49%", "motion": "stretches Zn–Se"}, {"frequency_cm-1": 237, "symmetry": "B1", "relative_intensity": null, "raman_active": false, "kinetic_energy": "Zn 51%, Se 49%", "motion": "stretches Zn–Se"}]}, "measured": ["Measured on ZnSe (F-43m): zone-centre LO phonon 253 cm⁻¹ (Raman scattering).", "Measured on ZnSe (zincblende, F-43m): zone-centre LO phonon 250 cm⁻¹ (298 K).", "Measured on ZnSe (cubic, F-43m): zone-centre LO phonon 253 cm⁻¹ (298 K, Raman scattering)."], "structure": {"cell": {"a": 4.004, "c": 13.112}, "sites": [["Zn", "2a", 0, 0, 0], ["Zn", "2b", "1/3", "2/3", 0.2498], ["Se", "2a", 0, 0, 0.187], ["Se", "2b", "1/3", "2/3", 0.4374]], "relaxed_in": "r²SCAN", "starting_structure": "a calculated one from the Alexandria database"}, "ground_state": {"method": "r²SCAN", "program": "dft", "energy_above_hull_meV_per_atom": 0, "magnetic_order": "none"}, "notes_on_the_results": {"notes": ["The Born charges, as means over directions and each element's atoms, are 2.04 for Zn and −2.04 for Se."]}, "run_times": {"this_property": ["r²SCAN DFPT Γ-point phonons, permittivity and Born charges with their ground state (8 atoms, 98 k-points, 300-point k-mesh for the density and further k-points of its own for the field's response): 38 s on 16 vCPUs (AMD EPYC)."]}}